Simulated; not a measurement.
{"formula": "NiRh4Zn3", "space_group": "Pmmm", "property": "Bader charges", "method": {"name": "r²SCAN, with Bader's analysis of the density", "program": "our DFT code", "known_error": "In our tests on over 100 crystals, our DFT code's and VASP's mean charges of an element differed by 0.01 e in the median, and by about 0.3 e at most, in perchlorates, where our DFT code's match a calculation with all the electrons."}, "notes": ["Sites are numbered by element in the order of the structure's list, and are given only where an element's atoms differ by 0.05 e or more.", "A Bader charge is not an oxidation state: in a salt it's usually smaller, and in an alloy it also counts how the atoms share the space.", "Our own script averages the atoms' charges, and gives any maximum of the density on a bond between two like atoms of a non-metal or metalloid to those atoms.", "Electrons between the atoms, as in an electride, count as an atom's unless the density has a maximum there.", "The remaining notes are on the crystal's structure and ground state.", "r²SCAN can give a metal moments that are too large, or that the real one lacks, and can choose the wrong order."], "structure": {"cell": {"a": 2.975, "b": 4.193, "c": 8.405}, "sites": [["Ni", "1a", 0, 0, 0], ["Rh", "1f", 0.5, 0.5, 0], ["Rh", "1h", 0.5, 0.5, 0.5], ["Rh", "2s", 0.5, 0, 0.2445], ["Zn", "1c", 0, 0, 0.5], ["Zn", "2r", 0, 0.5, 0.249]], "relaxed_in": "r²SCAN", "starting_structure": "a calculated one from the Alexandria database"}, "values": {"mean_charges_e": {"Ni": 0.27, "Rh": -0.42, "Zn": 0.46}, "charges_of_unlike_sites_e": {"Rh1": -0.35, "Rh2": -0.48, "Rh3": -0.42}, "mean_basin_volumes_Å3": {"Ni": 10.4, "Rh": 15.8, "Zn": 10.3}}, "ground_state": {"method": "r²SCAN", "program": "our DFT code", "energy_above_hull_meV_per_atom": 32, "magnetic_order": "antiferromagnetic"}, "run_times": {"this_property": ["Our DFT code, r²SCAN single point with Bader charges (16 atoms, 432 k-points, spin-polarised): 83 s on 16 vCPUs (AMD EPYC)."]}}